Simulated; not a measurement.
{"formula": "Cu2InAlSe4", "space_group": "I-42m", "property": "dielectric response", "method": {"name": "r²SCAN perturbation theory, at 0 K", "program": "our DFT code", "known_error": "In our tests against measurements, in r²SCAN, electronic permittivities over 5, in transition metals' compounds, were typically 16% too high (12 crystals), and static ones under 20 in those compounds were 13% off (10, mostly measured at room temperature)."}, "notes": ["In our tests on crystals that have gaps under 1.5 eV and no Pb or Bi, the electronic permittivity was up to 40% off.", "Our six compounds of Cu had electronic permittivities 15 to 38% too high.", "The indices and the reflectance, at normal incidence, hold well below the gap and above the vibrations, and the polarisability is by Clausius and Mossotti's relation. A single permittivity is a mean over directions, and the single index and the reflectance follow from the mean electronic permittivity. The principal indices are listed lowest first, and the birefringence is their spread.", "Tensors have x along a and y in the plane of a and b, and a Born tensor is that of the atom at its site's listed position, with a row for each direction of the field.", "The listed frequencies are harmonic, at Γ and transverse, with each degenerate set given once. Stability away from Γ wasn't calculated.", "The static permittivity is for a cell that keeps its shape, so it leaves out any part from a piezoelectric strain.", "The remaining notes are on the crystal's structure and ground state.", "r²SCAN puts Cu's and Ag's filled d levels too high, so such a compound's gap is typically 0.6 to 1.1 eV too narrow, and can close."], "caution": "Some of these results are doubtful; see the notes after them.", "structure": {"cell": {"a": 5.694, "c": 11.354}, "sites": [["Cu", "4d", 0, 0.5, 0.25], ["In", "2a", 0, 0, 0], ["Al", "2b", 0, 0, 0.5], ["Se", "8i", 0.2341, 0.2341, 0.3673]], "relaxed_in": "r²SCAN", "starting_structure": "a calculated one from the Alexandria database"}, "values": {"static_permittivity": 11.3, "electronic_permittivity": 8.74, "ionic_permittivity": 2.54, "refractive_index": 2.96, "principal_refractive_indices": [2.946, 2.946, 2.976], "birefringence": 0.03, "reflectance_below_the_gap": 0.244, "electronic_polarisability_Å3_per_formula_unit": 31.7, "static_permittivity_tensor": [[11.6, 0, 0], [0, 11.6, 0], [0, 0, 10.6]], "electronic_permittivity_tensor": [[8.68, 0, 0], [0, 8.68, 0], [0, 0, 8.86]], "born_charges_e": [{"site": "Cu", "mean": 0.95, "tensor": [[0.98, 0.07, 0], [-0.07, 0.98, 0], [0, 0, 0.89]]}, {"site": "In", "mean": 2.88, "tensor": [[3.04, 0, 0], [0, 3.04, 0], [0, 0, 2.55]]}, {"site": "Al", "mean": 2.46, "tensor": [[2.64, 0, 0], [0, 2.64, 0], [0, 0, 2.11]]}, {"site": "Se", "mean": -1.81, "tensor": [[-1.91, -0.71, 0.2], [-0.71, -1.91, 0.2], [-0.05, -0.05, -1.61]]}], "infrared_active_frequencies_cm-1": [58, 85, 94, 142, 158, 185, 203, 217, 328, 368], "permittivity_that_each_adds": [0.15, 0.04, 0.05, 0.21, 0.45, 0.29, 0.43, 0.16, 0.59, 0.16], "other_optical_frequencies_cm-1": [65, 170, 183, 199, 199], "highest_polar_longitudinal_frequency_cm-1": 378}, "ground_state": {"method": "r²SCAN", "program": "our DFT code", "energy_above_hull_meV_per_atom": 5, "magnetic_order": "none"}, "repeats": [{"of": "the dielectric response", "report": ["The electronic permittivity wasn't repeated. In r²SCAN the least direct gap is only 0.43 eV, and under 1 eV VASP's response needs more k-points than we give it time for. The repeat of the ions' part gave nothing.", "The Born charges weren't repeated either, so only the lowest and highest transverse frequencies count as repeated.", "VASP calculated the vibrations at Γ from displacements in r²SCAN, for the crystal as our DFT code relaxed it.", "Optical vibrations at Γ in cm⁻¹, each with the element that has the largest share of its kinetic energy: 59 (×2, 35% Se), 66 (76% Cu), 85 (47% In), 94 (×2, 54% Cu), 142 (74% Cu), 159 (×2, 51% Cu), 170 (100% Se), 183 (100% Se), 185 (×2, 60% Se), 198 (100% Se), 199 (76% Se), 203 (×2, 65% Se), 217 (68% Se), 328 (×2, 82% Al), 368 (82% Al). In a polar crystal these are the transverse frequencies."], "run_times": {"this_calculation": ["Our DFT code, r²SCAN DFPT Γ-point phonons with their ground state, 2 runs (8 atoms): 31 s (200 k-points) and 82 s (864 k-points) on 16 vCPUs (AMD EPYC)."]}}], "notes_on_the_results": {"notes": ["The k-mesh may be coarse for the vibrations. It wasn't refined further, since a small error in their forces would change the static permittivity by under 4%.", "The least direct gap is only 0.43 eV in r²SCAN, whose gaps are usually too narrow, so the electronic permittivity and the figures that grow with it may be too large. In our tests r²SCAN's ε∞ was 7% above measurement in GaAs, but 29% in Cu₂O, whose band edge has d states.", "Of the 2.54 that the ions add to the mean permittivity, 0.59 comes from the vibration at 328 cm⁻¹ (kinetic energy 82% Al and 18% Se), 0.45 from that at 158 cm⁻¹ (51% Cu, 31% Se and 15% In) and 0.43 from that at 203 cm⁻¹ (65% Se and 32% In). The lowest vibration that adds 0.1 or more is at 58 cm⁻¹ (35% Se, 32% Cu and 31% In), and adds 0.15. The polar vibrations' mean frequency, weighted by what each adds and taken over inverse squares, is 150 cm⁻¹.", "The lowest optical vibration's kinetic energy is 35% Se, 32% Cu and 31% In, and the highest one's 82% Al and 17% Se."]}, "run_times": {"this_property": ["Our DFT code, r²SCAN DFPT Γ-point phonons, permittivity and Born charges with their ground state (8 atoms, 200 k-points, further k-points of its own for the field's response): 86 s on 16 vCPUs (AMD EPYC)."]}}